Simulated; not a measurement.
{"material": "amorphous Ni₅₈Zr₃₅Si₇", "nominal_atomic_percent": {"Ni": 58.0, "Si": 7.0, "Zr": 35.0}, "how_its_cells_were_made": "The learned potential PET-MAD-S 1.6 cooled 6 melts of about 100 atoms (starting temperature 2100 to 2400 K) at 23 to 26 K/ps, with its pressure corrected to DFT's, to 45% of their starting temperature, and then to 300 K in a few ps. VASP, in r²SCAN at one k-point, without spin, then relaxed each glass's atoms and volume at 0 K. So fast a quench leaves more disorder than a real glass has, and the composition may really crystallise or unmix.", "cell": "Number 1 of 6. One cell's values scatter about the glass's.", "atoms_in_the_cell": {"Ni": 58, "Si": 7, "Zr": 35}, "structure": {"method": "A learned potential's quench, relaxed in r²SCAN by VASP.", "cubic_cell_side_angstrom": 11.381, "positions_angstrom": {"Ni": [[6.22, 9.81, 10.44], [6.79, 8.94, 3.51], [8.46, 9.97, 11.36], [9.88, 7.71, 7.89], [8.69, 8.22, 5.7], [7.73, 7.79, 10.32], [2.07, 6.93, 6.96], [6.45, 4.0, 7.97], [6.35, 11.36, 4.24], [4.06, 5.52, 1.87], [4.89, 3.36, 2.61], [7.43, 8.0, 1.34], [5.3, 1.93, 0.51], [8.62, 0.66, 1.27], [10.67, 8.79, 3.93], [3.9, 7.4, 5.07], [9.23, 2.92, 0.27], [3.46, 7.24, 9.09], [2.42, 3.94, 3.05], [0.14, 4.51, 3.75], [9.34, 4.6, 2.29], [8.73, 5.72, 5.77], [9.28, 3.58, 4.33], [11.28, 2.26, 8.71], [6.83, 3.5, 10.39], [4.75, 0.84, 2.5], [5.19, 7.34, 2.91], [9.19, 0.75, 8.2], [9.55, 6.22, 9.84], [11.0, 6.71, 2.72], [0.91, 4.7, 7.82], [1.7, 8.55, 5.09], [4.04, 1.05, 7.69], [8.19, 10.94, 6.17], [7.79, 1.72, 4.79], [4.01, 9.6, 9.66], [5.78, 8.13, 8.62], [6.4, 6.65, 4.9], [3.14, 4.85, 8.35], [11.34, 11.38, 3.86], [3.41, 8.18, 1.52], [0.27, 0.02, 7.95], [2.28, 0.64, 2.99], [4.46, 5.15, 4.22], [0.6, 9.6, 11.07], [8.64, 3.51, 6.66], [0.29, 2.47, 11.24], [5.36, 5.57, 9.67], [10.37, 10.5, 1.56], [11.06, 3.81, 6.01], [6.48, 5.31, 2.39], [4.75, 0.4, 10.03], [5.7, 10.57, 8.14], [1.08, 0.37, 0.86], [1.13, 7.27, 0.77], [4.66, 11.09, 5.92], [11.0, 4.4, 9.89], [1.65, 9.28, 8.66]], "Si": [[1.72, 3.43, 9.76], [4.5, 3.36, 6.84], [5.31, 4.3, 0.47], [1.22, 2.36, 4.42], [2.51, 8.44, 10.8], [10.8, 9.44, 9.17], [10.14, 5.27, 7.68]], "Zr": [[4.15, 9.7, 3.71], [0.07, 4.83, 0.96], [3.58, 9.11, 7.13], [6.48, 10.54, 1.58], [10.03, 7.98, 0.51], [2.89, 5.55, 11.06], [11.12, 6.67, 5.42], [10.67, 9.67, 6.38], [10.7, 1.98, 2.35], [0.63, 6.89, 9.28], [2.08, 0.42, 9.68], [7.34, 2.64, 2.2], [8.82, 10.52, 3.71], [1.9, 2.28, 7.18], [4.06, 1.99, 4.61], [4.43, 2.93, 9.55], [2.38, 4.76, 5.6], [6.38, 9.05, 6.0], [5.3, 7.5, 11.36], [7.97, 5.41, 0.27], [1.86, 11.1, 5.49], [6.68, 4.11, 5.05], [8.52, 6.88, 3.38], [10.3, 0.42, 10.59], [1.17, 9.5, 2.41], [2.76, 2.55, 1.03], [7.64, 6.4, 8.03], [8.93, 3.21, 9.09], [6.72, 1.48, 7.14], [8.15, 9.74, 8.59], [3.51, 10.78, 0.76], [7.22, 0.96, 10.41], [10.2, 1.43, 5.86], [4.87, 6.16, 7.04], [2.17, 6.62, 3.14]]}}, "density": {"method": "The volume that VASP's r²SCAN gave after the learned potential's quench.", "known_error": "Against 31 measured amorphous metals it was 3% high on average, and its root-mean-square error in a change was 9%.", "g_per_cm3": 7.65}, "resistivity": {"method": "Calculated by the Kubo–Greenwood formula, in r²SCAN without spin, by our plane-wave PAW DFT code, at 500 eV on a shifted 3×3×3 mesh. The formula's delta function is broadened to a half-width of 0.1 eV at 1/e of its height. The conductivity is averaged over the axes. The structure is VASP's relaxed one, with no thermal motion, so the temperature enters only by the Fermi function. Spin–orbit coupling, localisation beyond the cell, and a real sample's impurities, voids and surfaces are left out.", "known_error": "It narrowly missed our bar on 93 measured amorphous metals with under 40% of Mn, Fe and Co. It was about 10% low on average, and the root-mean-square error of the logarithm was 26% (32% among films), against 53% for one constant. By a split made afterwards, the 71 that are based on transition metals give 21% against 28%, with 83% of clearly different pairs in the right order, where our bar is 85%. All ten that measure over 300 µΩ cm came out at 0.4 to 0.7 of that. Only one of the 93 held nitrogen, and none was a boride or phosphide of an early transition metal.", "at_300_k_microohm_cm": 172.0, "at_other_broadenings_microohm_cm": {"0.05 eV": 184.0, "0.2 eV": 170.0, "0.4 eV": 169.0}, "notes_on_the_results": {"cautions": ["Among the checked alloys that were calculated at 100 to 200 µΩ cm, one constant did as well as this method (22%), so a small difference from another such alloy may not be real."]}}, "density_of_states": {"method": "Our sums over the same levels, in r²SCAN without spin, by our plane-wave PAW DFT code, each broadened by exp(−x²/s²) with s = 0.15 eV, and counting both spins.", "known_error": "It wasn't checked against measurements. A measured Sommerfeld coefficient is larger than the bare one, by the electrons' coupling to vibrations and spins.", "at_the_fermi_level_per_ev_and_atom": 0.73}, "run_times": ["r²SCAN ground state and Kubo–Greenwood sums in our DFT code (100 atoms): 268 s on 16 vCPUs (AMD EPYC)."]}